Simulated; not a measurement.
{"formula": "Au2Al", "space_group": "I4/mmm", "property": "Bader charges", "method": {"name": "r²SCAN, with Bader's analysis of the density", "program": "our DFT code", "known_error": "In our tests on over 100 crystals, our DFT code's and VASP's mean charges of an element differed by 0.01 e in the median, and by about 0.3 e at most, in perchlorates, where our DFT code's match a calculation with all the electrons."}, "notes": ["A Bader charge is not an oxidation state: in a salt it's usually smaller, and in an alloy it also counts how the atoms share the space.", "Our own script averages the atoms' charges, and gives any maximum of the density on a bond between two like atoms of a non-metal or metalloid to those atoms.", "Electrons between the atoms, as in an electride, count as an atom's unless the density has a maximum there.", "The values leave out spin–orbit coupling.", "The remaining notes are on the crystal's structure and ground state.", "A real form can lie above another if it is made at high pressure or temperature. DFT can also misrank two forms, as r²SCAN puts rutile above anatase, and hcp Co above bcc."], "structure": {"cell": {"a": 3.336, "c": 8.829}, "sites": [["Au", "4e", 0, 0, 0.3441], ["Al", "2a", 0, 0, 0]], "relaxed_in": "r²SCAN", "starting_structure": "a calculated one from the Materials Project"}, "values": {"mean_charges_e": {"Au": -0.98, "Al": 1.95}, "mean_basin_volumes_Å3": {"Au": 21.3, "Al": 6.5}}, "ground_state": {"method": "r²SCAN", "program": "our DFT code", "energy_above_hull_meV_per_atom": 14, "magnetic_order": "none"}, "notes_on_the_results": {"notes": ["The remaining notes are on the crystal's structure and ground state.", "The crystal lies 14 meV per atom above another structure of this formula, one built by analogy in space group Cmc2_1."]}, "run_times": {"this_property": ["Our DFT code, r²SCAN single point with Bader charges (3 atoms, 4,608 k-points): 5 s on 4 vCPUs (AMD EPYC)."]}}